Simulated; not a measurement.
{"formula": "TaNi2Pt8", "space_group": "C2/m", "property": "magnetic moments under pressure", "method": {"name": "r²SCAN, from cells of slightly less and more volume with the shape and atoms relaxed, at 0 K", "program": "dft", "known_error": "In our tests of r²SCAN on three strongly magnetic metals, the net moment's fall with pressure was within 12% of the measured one in two of them, but three times too small in YFe₂, and in 29 crystals whose d ln m/d ln V was 1 or more, another meta-GGA found no magnetic order in half, and typically differed by a factor of two in the rest."}, "notes": ["The values leave out spin–orbit coupling.", "The remaining notes are on the crystal's structure and ground state.", "r²SCAN can give a metal moments that are too large, or that the real one lacks, and can choose the wrong order."], "caution": "The crystal's structure or ground state is in some doubt; see the notes after the results.", "structure": {"cell": {"a": 13.942, "b": 3.924, "c": 6.186, "beta": 106.5}, "sites": [["Ta", "2a", 0, 0, 0], ["Ni", "4i", 0.2773, 0, 0.3663], ["Pt", "4i", 0.0996, 0, 0.4502], ["Pt", "4i", 0.1826, 0, 0.9192], ["Pt", "4i", 0.3625, 0, 0.8129], ["Pt", "4i", 0.4528, 0, 0.2745]], "relaxed_in": "r²SCAN", "starting_structure": "a calculated one from the Alexandria database"}, "values": {"log_moment_slope_with_log_volume": 2.02, "hydrostatic_bulk_modulus_GPa": 240}, "ground_state": {"method": "r²SCAN", "program": "dft", "energy_above_hull_meV_per_atom": 48, "magnetic_order": "ferromagnetic", "kind_of_order_is_decided_in_this_method": false}, "notes_on_the_results": {"notes": ["With 2% less and more volume (steps of 0.02 in ln V), and the shape and atoms relaxed, in the same magnetic order, the pressure changes by +5.07 and −4.54 GPa, which is a bulk modulus of 240 GPa. Each 1% of volume changes a by 0.36%, b by 0.29% and c by 0.34%, and the angles too.", "The integral of the spin density's size, which is 0.31 μB per atom, changes by −4.21% when squeezed and by +3.87% when stretched, so d ln m/d ln V is 2.02. The net moment changes by −0.116 and +0.107 μB per formula unit.", "The remaining notes are on the crystal's structure and ground state.", "The magnetic order is undecided, since the lowest states are too close to rank with confidence."]}, "run_times": {"this_property": ["r²SCAN relaxation in a fixed cell, 9 runs (11 atoms, 600 k-points, spin-polarised): from 58 s (2 steps) to 6.3 min (4 steps) on 16 vCPUs (Intel Xeon), summing to 22 min."]}}